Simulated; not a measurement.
{"formula": "LiBC", "space_group": "P6_3/mmc", "property": "electric field gradients and quadrupole couplings", "method": {"name": "r²SCAN", "program": "dft", "known_error": "In our tests on 74 crystals, 83 quadrupole couplings of various elements lay typically 10% from the measured ones, and within 25% four times in five, though small ones can be far off."}, "notes": ["The gradients are for atoms at rest. Vzz is the tensor's principal value of largest size. A coupling is the size of eQVzz/h, for the isotope's tabulated quadrupole moment Q (Stone, IAEA, INDC(NDS)-0833, 2021)."], "structure": {"cell": {"a": 2.74, "c": 7.003}, "sites": [["Li", "2a", 0, 0, 0], ["B", "2c", "1/3", "2/3", 0.25], ["C", "2d", "1/3", "2/3", 0.75]], "relaxed_in": "r²SCAN", "starting_structure": "a calculated one from the Materials Project"}, "values": {"sites": {"Li": {"Vzz_1e21_V_per_m2": -0.08, "asymmetry": 0.0, "isotope": "7Li", "quadrupole_coupling_size_MHz": 0.077, "highest_NQR_line_MHz": 0.038}, "B": {"Vzz_1e21_V_per_m2": 2.9, "asymmetry": 0.0, "Vzz_axis": "along c", "isotope": "11B", "quadrupole_coupling_size_MHz": 2.85, "highest_NQR_line_MHz": 1.42}, "C": {"Vzz_1e21_V_per_m2": 3.28, "asymmetry": 0.0}}}, "ground_state": {"method": "r²SCAN", "program": "dft", "energy_above_hull_meV_per_atom": 0, "magnetic_order": "none"}, "notes_on_the_results": {"notes": ["By Löwdin's projections, B's p orbital along the axis of Vzz holds 0.72 electrons, and the two across it 0.86 each on average. These counts move charge from anions to cations, so they compare only between sites with like neighbours, and to about 0.03 electron. In our tests an imbalance of under 0.2 electron followed the gradient poorly.", "The remaining notes are on the crystal's structure and ground state.", "At its size, the gap in r²SCAN is typically 20 to 40% too narrow, by our tests, and can be under half the real one."]}, "run_times": {"this_property": ["r²SCAN single point with electric field gradients (6 atoms, 1,176 k-points): 2 s on 4 vCPUs (AMD EPYC).", "r²SCAN single point (6 atoms, 1,176 k-points): 2 s on 4 vCPUs (AMD EPYC).", "Together these used 16 vCPU-seconds."]}}